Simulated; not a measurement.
{"formula": "MgV2O4", "space_group": "Cm", "property": "lattice thermal conductivity", "of": {"temperature_K": 600}, "method": {"name": "the phonons' Boltzmann equation with three-phonon, four-phonon and isotope scattering but none by spins, and wave-like tunnelling between branches, on forces from r²SCAN+U", "program": "The DFT code, phono3py 4.13 and FourPhonon 1.3, with our own scripts for the force constants", "known_error": "Our test against measurement left out runs that failed such a check."}, "notes": ["The crystal is taken as perfectly ordered, and any mixing of its elements on one kind of site, as in a solid solution, would usually lower the conductivity, and greatly if their masses differ widely.", "The forces are those of the antiferromagnetic state that was calculated, at 0 K. Heat that the spins carry is left out, and so is their scattering of phonons. That scattering would lower the lattice's part, above all where the spins are disordered. In our test at 300 K, MnF₂, MnO and MnTe, and NiO and Fe₂O₃ with a U, came out at 0.7 to 1.4 times their measured conductivities, but Cr₂O₃ at 3.4 times.", "An element's sites are numbered in the order in which the structure lists them.", "Wavevectors q are in the reciprocal axes of the conventional cell.", "The remaining notes are on the crystal's structure and ground state.", "In our tests on oxides, the gap in r²SCAN with a U missed measured ones by 0.5 eV on average, and was about as often too wide as too narrow.", "r²SCAN+U can choose the wrong magnetic order, or give one to a crystal that really has none.", "With a U, an order of the d orbitals can distort a crystal far more than it really does."], "caution": "Some of these results are doubtful; see the notes after them.", "structure": {"cell": {"a": 10.288, "b": 5.924, "c": 5.953, "beta": 124.63}, "sites": [["Mg", "2a", 0, 0, 0], ["Mg", "2a", 0.3761, 0, 0.1272], ["V", "2a", 0.0006, 0, 0.4926], ["V", "2a", 0.6218, 0, 0.8655], ["V", "4b", 0.2474, 0.2461, 0.4946], ["O", "2a", 0.243, 0, 0.2673], ["O", "2a", 0.2435, 0, 0.7252], ["O", "2a", 0.7518, 0, 0.2578], ["O", "2a", 0.7535, 0, 0.73], ["O", "4b", 0.0106, 0.2313, 0.2664], ["O", "4b", 0.4907, 0.2645, 0.7328]], "relaxed_in": "r²SCAN+U (U = 1 eV on V)", "starting_structure": "a calculated one from the Alexandria database"}, "values": {"conductivity_W_per_m_K": null}, "ground_state": {"method": "r²SCAN+U", "program": "dft", "energy_above_hull_meV_per_atom": 38, "magnetic_order": "antiferromagnetic"}, "notes_on_the_results": {"notes": ["The conductivity isn't settled, since the fitted force constants miss the cubic forces by 27.1%, where the limit is 25%. That is a failure of the fit, which in a magnet or a metal can come of the electrons changing their state as the atoms move.", "The solution itself came to 9.55 W/(m K), as a mean over directions. That and the figures below may be far off, and count as no values. The force constants were fitted to the forces in 70 randomly displaced supercells, with Born charges found by perturbation theory with PBEsol+U, on the crystal as relaxed in that, with a U of 2.4 eV on V.", "By direction, the solution came to 9.79 W/(m K) along a, 9.73 along b and 9.16 along c.", "The heat capacity is 3.58 MJ/(m³ K). In displacements as large as classical thermal motion's, the cubic forces are 22% of the harmonic ones. The strongest bonds set that figure, which says little of a loosely held atom. Over all the modes, most of which carry little heat, the phonons' widths are on average 2.2% of their frequencies. Four-phonon collisions make 6% of the scattering of those that carry the heat.", "Half of the heat is carried by phonons below 92 cm⁻¹, and nine tenths below 214, in a spectrum that reaches 724. Half is carried by free paths of over 35 nm, in modes that hold 0.78% of the heat capacity. Half is carried by phonons that are faster than 4.2 km/s, and half by those that live longer than 7.8 ps. These medians follow whichever modes still carry the heat, so more scattering can raise them.", "By frequency, in steps of 50 cm⁻¹ from zero, the shares of the heat are 17, 38, 28, 6, 3 and 3%, with 4% above 300. By branch, counted from the lowest at each wavevector, the first 6 carry 25, 35, 25, 2, 1 and 1%, and the other 36 together 11%.", "These are the 8 modes with the largest shares of the heat on this mesh of 490 wavevectors, each with its number of equivalent wavevectors, its frequency, speed and lifetime, and their joint share: branch 3 at q = (0, 1/7, 0), ×2, 65 cm⁻¹, 7.9 km/s, 19 ps, 2.8%; branch 1 at q = (1/5, 0, 0), ×2, 34 cm⁻¹, 4.3 km/s, 63 ps, 2.6%; branch 2 at q = (1/5, 0, 0), ×2, 36 cm⁻¹, 4.5 km/s, 58 ps, 2.6%; branch 3 at q = (1/5, 1/7, 0), ×4, 92 cm⁻¹, 7.9 km/s, 10.0 ps, 2.5%; branch 3 at q = (1/5, 0, −1/7), ×2, 69 cm⁻¹, 8.1 km/s, 15 ps, 2.4%; branch 2 at q = (1/5, 1/7, −1/7), ×4, 55 cm⁻¹, 4.6 km/s, 24 ps, 2.0%; branch 3 at q = (0, 0, 1/7), ×2, 82 cm⁻¹, 8.2 km/s, 12 ps, 1.9%; branch 2 at q = (1/5, 0, −1/7), ×2, 36 cm⁻¹, 4.4 km/s, 41 ps, 1.9%. The modes nearest Γ also stand for the longer waves that the mesh misses, so their shares, and those of the lowest frequencies, depend on the mesh.", "It would be 6% higher without four-phonon scattering, the same with one isotope of each element, and the same by relaxation times. Tunnelling between modes gives 8% of it, or 0.73 W/(m K), which is left out of the shares of the heat above. Our own correction for the longest sound waves, which phono3py's mesh samples poorly, gives 14% of the conductivity. In grains of 100 nm, whose walls scatter every phonon, it is 6.62 W/(m K), or 69% as much. That includes 0.73 W/(m K) of tunnelling, which was calculated again with the walls' scattering added to the modes' widths. Of the heat in those grains, tunnelling aside, half is carried below 108 cm⁻¹ and nine tenths below 264, and the lowest three branches carry 78%. With tunnelling, the conductivity within such a grain is 6.69 W/(m K) along a, 6.87 along b and 6.45 along c. Tunnelling isn't calculated again for the mean values without four-phonon scattering and with one isotope of each element, but is held at 0.73 W/(m K).", "By the fitted force constants, the lowest optical mode at Γ is 184 cm⁻¹, with 67% of its kinetic energy on V (50% on V3 and 18% on V1), 23% on O and 10% on Mg; and the lowest mode of the waves that double the cell, at q = (0, 0, 1/2), is 104 cm⁻¹, moving the atoms mostly along b, with 64% of its kinetic energy on V (35% on V3 and 20% on V1) and 32% on O. A mode can be low because its atoms are heavy, so these shares needn't show which atom is held most loosely.", "A separate calculation of its harmonic spectrum, by frozen waves, found no imaginary mode at its own wavevectors.", "The remaining notes are on the crystal's structure and ground state.", "The crystal's structure is within 0.1 Å of space group R3m.", "The crystal's relaxation began in space group R3m with 14 atoms in the primitive cell, and didn't keep that symmetry.", "The crystal lies 38 meV per atom above another structure of this formula, one from the Materials Project in space group I4_1/a."]}, "run_times": {"this_property": ["Drawing of randomly displaced supercells: 4 s on 4 vCPUs (AMD EPYC).", "r²SCAN+U single point, 74 runs (spin-polarised): from 54 s (84 atoms, 2×2×2 k-mesh) to 12 min (140 atoms, 6 k-points) on 16 vCPUs (AMD EPYC), summing to 3.9 h.", "PBEsol+U single point, 2 runs (28 atoms, 32 k-points, spin-polarised): 21 to 31 s each on 4 vCPUs (AMD EPYC).", "PBEsol+U single point (28 atoms, 147 k-points, spin-polarised): 31 s on 16 vCPUs (AMD EPYC).", "PBEsol+U search for the lowest filling of the orbitals (28 atoms, 15 k-points, spin-polarised, light settings): 1.8 min on 4 vCPUs (AMD EPYC).", "PBEsol+U relaxation (28 atoms, 32 k-points, spin-polarised, 6 steps): 21 s on 16 vCPUs (AMD EPYC).", "PBEsol+U single point with band energies, 2 runs (28 atoms, 147 k-points, spin-polarised): 34 s (bands at 15 k-points) and 57 s (bands at 79 k-points) on 16 vCPUs (AMD EPYC).", "PBEsol+U DFPT permittivity and Born charges with their ground state (28 atoms, 81 k-points, 160-point k-mesh for the field's response in a reduced basis, spin-polarised): 6.3 min on 32 vCPUs (Intel Xeon).", "phono3py and FourPhonon, phonon Boltzmann transport with three-phonon scattering and randomly sampled four-phonon processes, after a fit of force constants to given forces (14 atoms, 490 three-phonon q-points): 8.9 min on 16 vCPUs (AMD EPYC).", "Together these used 69 vCPU-hours."]}}